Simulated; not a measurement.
{"formula": "Cd2ZnTe3", "space_group": "Cc", "property": "effective masses", "method": {"name": "r²SCAN+rVV10 without spin–orbit coupling or phonons, as the bare bands' conductivity masses, averaged over each edge's carriers at 300 K", "program": "The DFT code and BoltzTraP2 26.3.1", "known_error": "In our tests against HSE06 with spin–orbit coupling, r²SCAN's mean masses were 8% off for the electrons of 12 semiconductors and 13% off for the holes of nine, which were mostly too light."}, "notes": ["A carrier's mass is the harmonic mean over directions.", "The distance to the next band is the least at one k-point, among the states within 0.1 eV of the edge.", "Spin–orbit coupling on its heavy atoms can change the masses markedly.", "The remaining notes are on the crystal's structure and ground state.", "The gap in r²SCAN+rVV10 is typically 20 to 30% too narrow, by our tests.", "With spin–orbit coupling a gap in r²SCAN+rVV10 is usually too narrow, so it needn't be nearer the real one than the gap without."], "structure": {"cell": {"a": 7.791, "b": 13.542, "c": 7.771, "beta": 109.16}, "sites": [["Cd", "4a", 0, 0.0845, 0], ["Cd", "4a", 0.0022, 0.2542, 0.4994], ["Zn", "4a", 0.0006, 0.4203, 0.9987], ["Te", "4a", 0.1166, 0.4253, 0.3602], ["Te", "4a", 0.1208, 0.2601, 0.8823], ["Te", "4a", 0.1423, 0.0843, 0.3832]], "relaxed_in": "r²SCAN+rVV10", "starting_structure": "a calculated one from the Alexandria database"}, "values": {"electron_mass_mₑ": 0.11, "electron_masses_by_direction_mₑ": {"at 4° from the normal to the bc plane": 0.1, "across that direction": 0.11}, "electron_density_of_states_mass_mₑ": 0.1, "effective_density_of_conduction_states_at_300_K_per_cm3": 8e+17, "conduction_bottom_at": "Γ", "distance_to_the_next_conduction_band_eV": 0.72, "hole_mass_mₑ": 0.56, "hole_masses_by_direction_mₑ": {"at 10° from the normal to the ab plane": 0.51, "at 10° from a": 0.57, "along b": 0.61}, "hole_density_of_states_mass_mₑ": 1.4, "effective_density_of_valence_states_at_300_K_per_cm3": 4.1e+19, "valence_top_at": "Γ", "distance_to_the_next_valence_band_eV": 0.0}, "ground_state": {"method": "r²SCAN+rVV10", "program": "dft", "energy_above_hull_meV_per_atom": 4, "magnetic_order": "none"}, "run_times": {"this_property": ["r²SCAN+rVV10 single point with band energies, 6 runs (12 atoms, 3×3×3 k-mesh): from 17 s (bands at 46 k-points) to 44 s (bands at 320 k-points) on 16 vCPUs (AMD EPYC), summing to 3.2 min.", "BoltzTraP2, band interpolation and Boltzmann transport (12 atoms, 5 bands, 783 irreducible k-points): 23 s on 4 vCPUs (AMD EPYC).", "Together these used 54 vCPU-minutes."]}}